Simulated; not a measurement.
{"formula": "La4BBr5", "space_group": "C2/m", "property": "electric field gradients and quadrupole couplings", "method": {"name": "r²SCAN+rVV10", "program": "dft", "known_error": "In our tests on 74 crystals, 83 quadrupole couplings of various elements lay typically 10% from the measured ones, and within 25% four times in five, though small ones can be far off."}, "notes": ["The gradients are for atoms at rest. Vzz is the tensor's principal value of largest size. A coupling is the size of eQVzz/h, for the isotope's tabulated quadrupole moment Q (Stone, IAEA, INDC(NDS)-0833, 2021). A site's number counts its element's sites in the structure's order."], "caution": "Some of these results are doubtful; see the notes after them.", "values": {"sites": {"La1": {"Vzz_1e21_V_per_m2": -7.27, "asymmetry": 0.02, "isotope": "139La", "quadrupole_coupling_size_MHz": 36.2, "highest_NQR_line_MHz": 7.76}, "La2": {"Vzz_1e21_V_per_m2": 10.2, "asymmetry": 0.2, "isotope": "139La", "quadrupole_coupling_size_MHz": 51.0, "highest_NQR_line_MHz": 10.9}, "B": {"Vzz_1e21_V_per_m2": -0.09, "asymmetry": 0.28, "isotope": "11B", "quadrupole_coupling_size_MHz": 0.088, "highest_NQR_line_MHz": 0.045}, "Br1": {"Vzz_1e21_V_per_m2": -9.1, "asymmetry": 0.02, "Vzz_axis": "at 89° to its shortest bond (to La)", "isotope": "79Br", "quadrupole_coupling_size_MHz": 67.9, "highest_NQR_line_MHz": 34.0}, "Br2": {"Vzz_1e21_V_per_m2": 3.46, "asymmetry": 0.14, "Vzz_axis": "along a (towards a neighbouring La)", "isotope": "79Br", "quadrupole_coupling_size_MHz": 25.8, "highest_NQR_line_MHz": 12.9}, "Br3": {"Vzz_1e21_V_per_m2": 1.76, "asymmetry": 0.98, "isotope": "79Br", "quadrupole_coupling_size_MHz": 13.1, "highest_NQR_line_MHz": 7.54}}}, "structure": {"cell": {"a": 18.627, "b": 4.163, "c": 8.479, "beta": 105.07}, "sites": [["La", "4i", 0.1497, 0, 0.0846], ["La", "4i", 0.5015, 0, 0.2192], ["B", "2a", 0, 0, 0], ["Br", "2c", 0, 0, 0.5], ["Br", "4i", 0.33, 0, 0.1715], ["Br", "4i", 0.3287, 0, 0.6468]], "relaxed_in": "r²SCAN+rVV10", "starting_structure": "a calculated one from the Open Quantum Materials Database"}, "ground_state": {"method": "r²SCAN+rVV10", "program": "dft", "energy_above_hull_meV_per_atom": 25, "magnetic_order": "none"}, "notes_on_the_results": {"notes": ["By Löwdin's projections, Br1's p orbital along the axis of Vzz holds 1.88 electrons, and the two across it 1.76 each on average; Br2's p orbital along the axis of Vzz holds 1.75 electrons, and the two across it 1.80 each on average; Br3's p orbital along the axis of Vzz holds 1.77 electrons, and the two across it 1.78 each on average. These counts move charge from anions to cations, so they compare only between sites with like neighbours, and to about 0.03 electron. In our tests an imbalance of under 0.2 electron followed the gradient poorly.", "At La1, La2 and B, a coarser mesh of k-points may change the gradient by up to a quarter, or by 0.04 × 10²¹ V/m² where it is small.", "Where the asymmetry is near 1, Vzz's sign and axis say little."]}, "run_times": {"this_property": ["r²SCAN+rVV10 single point with electric field gradients, 2 runs (10 atoms): 22 s (600 k-points) and 42 s (1,440 k-points) on 16 vCPUs (Intel Xeon).", "r²SCAN+rVV10 single point (10 atoms, 288 k-points): 27 s on 16 vCPUs (Intel Xeon).", "Together these used 24 vCPU-minutes."]}}